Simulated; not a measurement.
{"series": "Pd through sheets with one chalcogen vacancy in the upper face", "what_changes": "the sheet", "about": "These values are gathered from the members' own records, and the series may have further members that aren't given here. A pair of members is compared in the methods that have both. The methods disagree on it if two put it in opposite orders, each by more than any stated margin, and it's otherwise too close to tell if one is within that margin. Signs are counted likewise. A percentage is null where the mean size is within the margin. Agreement between methods doesn't show that they're right.", "quantities": [{"quantity": "the barrier for one neutral atom to pass through, from where it lands on the upper face (0 where it falls into the opening; a low one can hide a deep trap, as it leaves out the energy to get away), in eV", "methods_and_checks": ["Plane-wave PAW DFT in our DFT code, on a neutral, free-standing sheet. r²SCAN+rVV10 (in TaS₂ and NbS₂, rev-vdW-DF2) relaxed the minima and paths, which the learned potential PET-MAD-S 1.6 proposed, and the other functionals are single points at its structures. The barriers are unchecked, as we found no measured one for a metal's passage through a known opening. Against related measurements, mostly on supported sheets or bulk crystals, r²SCAN+rVV10 missed two of our marks. Taking a top under the free atom's energy plus 0.3 eV as passable, it gave 4 of 5 reported outcomes (3 of them inferred with DFT's help), but not the only one that was blocked, Au at bilayer silica. For K on graphene it gave a binding 46% (0.46 eV) stronger, and a height just over 7% lower, than those on graphite, against marks of 25% and 7%. It met our marks on 6 bond lengths in graphene's holes (1.2% off on average; 4 are EXAFS fits of N-doped carbon powders) and on adatoms' sites and magnetism (5 of 6 right, but not Co's site). The search can miss a lower path or minimum. A second one, with other random starts and twice the effort, moved 5 of 58 random cases' barriers by over 0.1 eV: one down by 0.4 eV (53%), and four up by 8 to 14%. Another learned potential led DFT to a barrier over 0.1 eV lower in 2 of 27 (by 4 to 5%), and to such a deeper minimum in 1 of 28 (by 7% of its binding). Cells about twice as large moved 10 barriers by 0.05 eV on average (1.5% of their mean, but 45% of the smallest), and their binding energies by up to 7%, though the cases that depend most on the k-mesh weren't among them. In 4 cases VASP, on the same structures, differed by up to 0.02 eV in the barrier (at most 8%) and up to 0.13 eV in the binding energy (29% of that one)."], "members": [{"member": "monolayer 1H-MoSe₂", "r²SCAN+rVV10": 4.77, "HSE06+rVV10": 4.75, "rev-vdW-DF2": 4.66, "RPBE": 4.95}, {"member": "monolayer 1H-MoS₂", "r²SCAN+rVV10": 6.06, "HSE06+rVV10": 5.78, "rev-vdW-DF2": 5.99, "RPBE": 6.22}, {"member": "monolayer 1H-MoTe₂", "r²SCAN+rVV10": 3.28, "HSE06+rVV10": 3.38, "rev-vdW-DF2": 3.25, "RPBE": 3.17}, {"member": "monolayer 1H-NbS₂", "note": "On the way from below the atom meets a trap, out of which it has to climb about 2.0 eV in rev-vdW-DF2, more than the barrier from that side.", "rev-vdW-DF2": 1.94, "RPBE": 1.89}, {"member": "monolayer 1H-TaS₂", "rev-vdW-DF2": 2.51, "r²SCAN+rVV10": 2.6, "RPBE": 2.5}, {"member": "monolayer 1H-WSe₂", "r²SCAN+rVV10": 5.26, "HSE06+rVV10": 5.52, "rev-vdW-DF2": 5.1, "RPBE": 5.22}, {"member": "monolayer 1T-HfSe₂", "r²SCAN+rVV10": 1.99, "HSE06+rVV10": 1.88, "rev-vdW-DF2": 1.7, "RPBE": 1.86}, {"member": "monolayer 1T-HfS₂", "r²SCAN+rVV10": 2.73, "HSE06+rVV10": 2.69, "rev-vdW-DF2": 2.45, "RPBE": 2.68}, {"member": "monolayer 1T-PtSe₂", "r²SCAN+rVV10": 3.09, "HSE06+rVV10": 3.2, "rev-vdW-DF2": 3.0, "RPBE": 3.14}, {"member": "monolayer 1T-PtS₂", "r²SCAN+rVV10": 3.77, "HSE06+rVV10": 3.96, "rev-vdW-DF2": 3.54, "RPBE": 3.57}, {"member": "monolayer 1T-SnS₂", "note": "On the way from below the atom meets a trap, out of which it has to climb about 1.5 eV in r²SCAN+rVV10, more than the barrier from that side.", "r²SCAN+rVV10": 1.38, "HSE06+rVV10": 1.2, "rev-vdW-DF2": 1.32, "RPBE": 1.51}, {"member": "monolayer 1T-TiS₂", "note": "In r²SCAN+rVV10 the cell's moment is 0 μB at the upper landing and 2 at the top, so the barrier assumes that the spin changes freely on the way.", "r²SCAN+rVV10": 1.1, "HSE06+rVV10": 0.92, "rev-vdW-DF2": 1.09, "RPBE": 1.22}, {"member": "monolayer 1T-ZrS₂", "r²SCAN+rVV10": 2.09, "HSE06+rVV10": 1.99, "rev-vdW-DF2": 1.84, "RPBE": 1.96}, {"member": "monolayer GaS", "note": "On the way from below the atom meets a trap, out of which it has to climb about 0.8 eV in r²SCAN+rVV10, more than the barrier from that side.", "r²SCAN+rVV10": 3.08, "HSE06+rVV10": 2.95, "rev-vdW-DF2": 2.82, "RPBE": 2.96}, {"member": "monolayer InSe", "note": "A trap lies on the path, out of which the atom has to climb about 2.3 eV in r²SCAN+rVV10, more than the barrier from above. On the way from below the atom meets a trap, out of which it has to climb about 1.6 eV in r²SCAN+rVV10, more than the barrier from that side.", "r²SCAN+rVV10": 1.54, "HSE06+rVV10": 1.46, "rev-vdW-DF2": 1.38, "RPBE": 1.54}]}, {"quantity": "the atom's binding energy in the deepest minimum that was found at the opening with the sheet's atoms in their places, from the free atom (positive where it binds), in eV", "methods_and_checks": ["Plane-wave PAW DFT in our DFT code, on a neutral, free-standing sheet. r²SCAN+rVV10 (in TaS₂ and NbS₂, rev-vdW-DF2) relaxed the minima and paths, which the learned potential PET-MAD-S 1.6 proposed, and the other functionals are single points at its structures. The barriers are unchecked, as we found no measured one for a metal's passage through a known opening. Against related measurements, mostly on supported sheets or bulk crystals, r²SCAN+rVV10 missed two of our marks. Taking a top under the free atom's energy plus 0.3 eV as passable, it gave 4 of 5 reported outcomes (3 of them inferred with DFT's help), but not the only one that was blocked, Au at bilayer silica. For K on graphene it gave a binding 46% (0.46 eV) stronger, and a height just over 7% lower, than those on graphite, against marks of 25% and 7%. It met our marks on 6 bond lengths in graphene's holes (1.2% off on average; 4 are EXAFS fits of N-doped carbon powders) and on adatoms' sites and magnetism (5 of 6 right, but not Co's site). The search can miss a lower path or minimum. A second one, with other random starts and twice the effort, moved 5 of 58 random cases' barriers by over 0.1 eV: one down by 0.4 eV (53%), and four up by 8 to 14%. Another learned potential led DFT to a barrier over 0.1 eV lower in 2 of 27 (by 4 to 5%), and to such a deeper minimum in 1 of 28 (by 7% of its binding). Cells about twice as large moved 10 barriers by 0.05 eV on average (1.5% of their mean, but 45% of the smallest), and their binding energies by up to 7%, though the cases that depend most on the k-mesh weren't among them. In 4 cases VASP, on the same structures, differed by up to 0.02 eV in the barrier (at most 8%) and up to 0.13 eV in the binding energy (29% of that one)."], "members": [{"member": "monolayer 1H-MoSe₂", "r²SCAN+rVV10": 4.61, "HSE06+rVV10": 4.21, "rev-vdW-DF2": 4.24, "RPBE": 3.27}, {"member": "monolayer 1H-MoS₂", "r²SCAN+rVV10": 4.55, "HSE06+rVV10": 4.15, "rev-vdW-DF2": 4.18, "RPBE": 3.2}, {"member": "monolayer 1H-MoTe₂", "r²SCAN+rVV10": 4.77, "HSE06+rVV10": 4.35, "rev-vdW-DF2": 4.43, "RPBE": 3.46}, {"member": "monolayer 1H-NbS₂", "rev-vdW-DF2": 3.68, "r²SCAN+rVV10": 4.03, "RPBE": 2.74}, {"member": "monolayer 1H-TaS₂", "rev-vdW-DF2": 3.88, "r²SCAN+rVV10": 4.14, "RPBE": 2.95}, {"member": "monolayer 1H-WSe₂", "r²SCAN+rVV10": 4.67, "HSE06+rVV10": 4.28, "rev-vdW-DF2": 4.28, "RPBE": 3.29}, {"member": "monolayer 1T-HfSe₂", "r²SCAN+rVV10": 5.4, "HSE06+rVV10": 4.86, "rev-vdW-DF2": 4.79, "RPBE": 3.89}, {"member": "monolayer 1T-HfS₂", "r²SCAN+rVV10": 5.38, "HSE06+rVV10": 4.9, "rev-vdW-DF2": 4.79, "RPBE": 3.9}, {"member": "monolayer 1T-PtSe₂", "r²SCAN+rVV10": 4.86, "HSE06+rVV10": 4.32, "rev-vdW-DF2": 4.32, "RPBE": 3.34}, {"member": "monolayer 1T-PtS₂", "r²SCAN+rVV10": 4.76, "HSE06+rVV10": 4.26, "rev-vdW-DF2": 4.21, "RPBE": 3.22}, {"member": "monolayer 1T-SnS₂", "r²SCAN+rVV10": 4.73, "HSE06+rVV10": 4.18, "rev-vdW-DF2": 4.25, "RPBE": 3.23}, {"member": "monolayer 1T-TiS₂", "r²SCAN+rVV10": 3.54, "HSE06+rVV10": 2.95, "rev-vdW-DF2": 3.23, "RPBE": 2.24}, {"member": "monolayer 1T-ZrS₂", "r²SCAN+rVV10": 4.75, "HSE06+rVV10": 4.28, "rev-vdW-DF2": 4.24, "RPBE": 3.27}, {"member": "monolayer GaS", "r²SCAN+rVV10": 5.11, "HSE06+rVV10": 4.64, "rev-vdW-DF2": 4.57, "RPBE": 3.68}, {"member": "monolayer InSe", "r²SCAN+rVV10": 5.27, "HSE06+rVV10": 4.79, "rev-vdW-DF2": 4.72, "RPBE": 3.87}], "agreement": {"margin": 0.1, "all methods": {"on_each_member's_sign": {"agree": 15, "disagree": 0}, "on_each_pair's_order": {"agree": 77, "disagree": 0, "too_close_to_tell": 28}}, "rev-vdW-DF2 against r²SCAN+rVV10": {"on_each_member's_sign": {"agree": 15, "disagree": 0}, "on_each_pair's_order": {"agree": 77, "disagree": 0, "too_close_to_tell": 28}, "mean_difference": -0.451, "mean_absolute_difference_as_percent_of_the_mean_size": 9.6, "mean_absolute_difference_in_changes_between_members_as_percent_of_their_mean_size": 23.2}, "RPBE against r²SCAN+rVV10": {"on_each_member's_sign": {"agree": 15, "disagree": 0}, "on_each_pair's_order": {"agree": 78, "disagree": 0, "too_close_to_tell": 27}, "mean_difference": -1.4, "mean_absolute_difference_as_percent_of_the_mean_size": 29.8, "mean_absolute_difference_in_changes_between_members_as_percent_of_their_mean_size": 21.2}, "HSE06+rVV10 against r²SCAN+rVV10": {"on_each_member's_sign": {"agree": 13, "disagree": 0}, "on_each_pair's_order": {"agree": 56, "disagree": 0, "too_close_to_tell": 22}, "mean_difference": -0.479, "mean_absolute_difference_as_percent_of_the_mean_size": 10.0, "mean_absolute_difference_in_changes_between_members_as_percent_of_their_mean_size": 15.0}}}]}